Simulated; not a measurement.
{"formula": "Zn2Si2SbAs3", "space_group": "C2", "property": "band gap under pressure", "method": {"name": "r²SCAN, from cells of slightly less and more volume with the shape and atoms relaxed, at 0 K", "program": "dft", "known_error": "In our tests of r²SCAN on nine mostly stiff crystals without moments, the gap's dE/d ln V was on average 1.0 eV from the measured one and its dE/dP 7 meV per GPa, though a soft crystal's error per GPa can be many times that."}, "notes": ["The slopes leave out spin–orbit coupling, which can change them."], "caution": "Some of these results are doubtful; see the notes after them.", "values": {"gap_slope_with_pressure_meV_per_GPa": null, "gap_slope_with_log_volume_eV": null, "least_direct_gap_slope_with_log_volume_eV": null, "hydrostatic_bulk_modulus_GPa": 70.8}, "structure": {"cell": {"a": 12.499, "b": 5.71, "c": 5.738, "beta": 116.67}, "sites": [["Zn", "4c", 0.1306, 0, 0.8673], ["Si", "4c", 0.1291, 0.5257, 0.3907], ["Sb", "2a", 0, 0.2703, 0], ["As", "2b", 0, 0.7552, 0.5], ["As", "4c", 0.2499, 0.2658, 0.7359]], "relaxed_in": "r²SCAN", "starting_structure": "a calculated one, made by putting other elements into a structure from the Materials Project or the Crystallography Open Database and relaxing it with the learned potential PET-OMat"}, "ground_state": {"method": "r²SCAN", "program": "dft", "energy_above_hull_meV_per_atom": 32, "band_gap_eV": 1.03, "band_gap_with_spin_orbit_eV": 0.94, "magnetic_order": "none"}, "notes_on_the_results": {"notes": ["With 2% less and more volume (steps of 0.02 in ln V), and the shape and atoms relaxed, the pressure changes by +1.48 and −1.35 GPa, which is a bulk modulus of 70.8 GPa. Each 1% of volume changes a by 0.33%, b by 0.33% and c by 0.34%, and the angles too.", "The r²SCAN gap changes by +21 meV when squeezed and by −45 meV when stretched. Those make no single slope. The squeezed side alone gives a dE/d ln V of −1.03 eV and the stretched side −2.24, and neither counts as a result.", "The least direct gap changes by +21 meV when squeezed and by −45 meV when stretched. Those make no single slope. The squeezed side alone gives a dE/d ln V of −1.03 eV and the stretched side −2.24, and neither counts as a result.", "The remaining notes are on the crystal's structure and ground state.", "Without spin–orbit coupling, a narrow gap in r²SCAN of a compound of Sb, Te, Hg or Tl can be too wide as well as too narrow."]}, "run_times": {"this_property": ["r²SCAN relaxation in a fixed cell, 7 runs (8 atoms, 200 k-points): from 14 s (1 step) to 22 s (4 steps) on 16 vCPUs, summing to 2.2 min.", "r²SCAN single point with band energies, 3 runs (8 atoms): from 13 s (48 k-points, bands at 48 k-points) to 18 s (128 k-points, bands at 48 k-points) on 4 vCPUs (AMD EPYC), summing to 48 s.", "Together these used 38 vCPU-minutes."]}}